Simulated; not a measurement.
{"material": "amorphous Y₀.₇Si₀.₃O₁.₄₁N₀.₁₆ on SiGe₃", "family": "amorphous insulators on silicon, germanium and other cubic channels", "design": {"channel": "SiGe3", "host": "Y", "guest": "Si", "share": 0.3, "nitrogen": 0.1}, "what": "one cell of amorphous Y₀.₇Si₀.₃O₁.₄₁N₀.₁₆", "formula": "Y28N6O57Si12", "method": "Quenched from the melt with the learned potential PET-MAD, which also gave the vibrations, and relaxed with its cell in r²SCAN (our DFT code). The gap with vibrations is from one snapshot, so its difference from the gap at rest is noisy. A gap is at Γ. It passes over one filled level for every 20 anions, and up to as many empty ones that are spread over fewer than ten atoms. The optical permittivity is from r²SCAN in VASP.", "check_against_measurements": {"summary": "This method failed its check, against internal photoemission from one group on 12 channels and photoemission from seven groups on silicon. Between channels, a change in the insulator's conduction edge over the channel's valence edge was 0.68 eV off (root mean square), where 0.5 was allowed and predicting no change gives 0.70. A change of insulator was 0.69 eV off for electrons, against 0.64, and 0.87 for holes, against 0.92. Without silica, both were about twice as far off as predicting no change. Against internal photoemission, the conduction edges of insulators other than silica lay 0.5 eV too low on silicon, on average, and 0.5 eV too high on germanium. Barriers for holes were 0.7 eV too high on average, and Al₂O₃'s and HfO₂'s on silicon 0.9 to 2.3 eV too high. Nine of the alloy channels weren't compared, SiGe among them. The channel's gap, which the barrier for electrons subtracts, is unchecked, as are the density, the permittivity and the bonds.", "properties": {}}, "caveats": ["By our own rule, a cell is partly crystallised if its cations' strongest Bragg peak is over half a perfect crystal's. Glassy ones have 0.15 to 0.4 of it, and some lie between.", "The hybrid's gaps of these glasses can miss those of real films by about 2 eV either way. Silica's is 9.9 eV against a measured 8.9 (Afanas'ev and Stesmans, 2000)."], "quench_ps": 13.8, "partly_crystallised": false, "density_g_cm3": 4.4, "optical_permittivity_zz": 3.469, "gap_ev": {"r2scan": 4.044, "hse06": 4.963, "dielectric_dependent_pbe0": 6.018, "dielectric_dependent_pbe0_with_vibrations": 5.754}, "cations": {"Si": {"anions_around": 4.0, "median_bond_angstrom": 1.655}, "Y": {"anions_around": 6.536, "median_bond_angstrom": 2.327}}, "largest_force_left_ev_angstrom": 0.034, "structure_from_learned_potential": {"lattice_angstrom": [[11.264, 0.0, 0.0], [0.0, 11.264, 0.0], [0.0, 0.0, 11.264]], "sites_fractional": [["O", 0.8989, 0.2743, 0.8592], ["Si", 0.264, 0.3222, 0.2375], ["Y", 0.1544, 0.9066, 0.496], ["O", 0.0348, 0.5074, 0.502], ["Si", 0.6642, 0.0152, 0.3999], ["O", 0.3552, 0.1254, 0.8021], ["O", 0.7019, 0.228, 0.7187], ["Si", 0.7026, 0.3202, 0.0909], ["O", 0.447, 0.6745, 0.3759], ["O", 0.7686, 0.1102, 0.4578], ["Y", 0.4315, 0.7254, 0.0241], ["O", 0.2226, 0.6996, 0.4564], ["O", 0.2463, 0.6532, 0.7827], ["O", 0.6008, 0.8042, 0.7351], ["Y", 0.9573, 0.1071, 0.9577], ["Y", 0.9017, 0.5925, 0.1417], ["O", 0.4664, 0.0743, 0.0754], ["N", 0.5713, 0.0995, 0.3142], ["Y", 0.8826, 0.8316, 0.3411], ["O", 0.5364, 0.6058, 0.1383], ["O", 0.7238, 0.1849, 0.0579], ["Y", 0.6393, 0.0126, 0.1031], ["O", 0.5906, 0.3198, 0.1911], ["Y", 0.9474, 0.474, 0.8274], ["O", 0.6166, 0.9676, 0.5313], ["O", 0.4674, 0.4269, 0.7052], ["O", 0.3321, 0.4525, 0.2661], ["O", 0.6433, 0.5084, 0.529], ["O", 0.8567, 0.8295, 0.736], ["O", 0.1409, 0.1237, 0.8661], ["Y", 0.8423, 0.5385, 0.4485], ["Y", 0.1544, 0.5985, 0.6269], ["Y", 0.0663, 0.3287, 0.5664], ["N", 0.7109, 0.9115, 0.3016], ["O", 0.6149, 0.8508, 0.9721], ["O", 0.5172, 0.3199, 0.4108], ["O", 0.4725, 0.1739, 0.5985], ["Y", 0.1515, 0.5246, 0.3422], ["O", 0.2544, 0.0584, 0.4157], ["Y", 0.6748, 0.307, 0.5288], ["Y", 0.4436, 0.4421, 0.091], ["O", 0.1271, 0.6458, 0.1774], ["O", 0.2684, 0.4313, 0.514], ["O", 0.233, 0.3093, 0.0985], ["O", 0.073, 0.9053, 0.3129], ["Y", 0.5118, 0.2492, 0.7829], ["Si", 0.9051, 0.0918, 0.5154], ["O", 0.9124, 0.7928, 0.1323], ["Y", 0.3044, 0.4673, 0.8287], ["Y", 0.3267, 0.23, 0.4821], ["Si", 0.1763, 0.6172, 0.0402], ["O", 0.8017, 0.3539, 0.4027], ["Y", 0.8514, 0.8176, 0.9389], ["Y", 0.7465, 0.9884, 0.7089], ["N", 0.9035, 0.1229, 0.663], ["Y", 0.4445, 0.4935, 0.4606], ["O", 0.7864, 0.6554, 0.2995], ["O", 0.8203, 0.3919, 0.1286], ["Y", 0.6003, 0.7289, 0.268], ["Y", 0.4478, 0.9879, 0.6354], ["O", 0.881, 0.3645, 0.6479], ["N", 0.3042, 0.55, 0.011], ["O", 0.4741, 0.8473, 0.178], ["O", 0.8017, 0.9978, 0.9099], ["Y", 0.099, 0.8565, 0.1237], ["Si", 0.5478, 0.8794, 0.847], ["O", 0.5694, 0.0165, 0.797], ["O", 0.049, 0.5724, 0.9786], ["Si", 0.6747, 0.5383, 0.9251], ["O", 0.6406, 0.4086, 0.9901], ["Y", 0.5777, 0.5994, 0.6961], ["Si", 0.5181, 0.2358, 0.2897], ["Y", 0.3095, 0.1572, 0.0028], ["Si", 0.2216, 0.1124, 0.7471], ["Si", 0.847, 0.2466, 0.7271], ["Y", 0.3885, 0.0039, 0.2506], ["O", 0.5458, 0.5992, 0.897], ["O", 0.2296, 0.9789, 0.6848], ["O", 0.405, 0.8559, 0.8587], ["O", 0.9896, 0.1781, 0.4371], ["Si", 0.9381, 0.7502, 0.6496], ["O", 0.9608, 0.6236, 0.7144], ["O", 0.9787, 0.1439, 0.1475], ["Y", 0.1154, 0.1048, 0.2796], ["O", 0.8848, 0.7262, 0.518], ["N", 0.3711, 0.2179, 0.2646], ["O", 0.7781, 0.6181, 0.9877], ["O", 0.2236, 0.0186, 0.1383], ["Si", 0.3651, 0.7298, 0.4801], ["O", 0.2203, 0.7589, 0.0085], ["O", 0.1224, 0.4321, 0.7408], ["O", 0.3672, 0.8708, 0.4948], ["O", 0.0787, 0.795, 0.6462], ["Y", 0.1958, 0.8308, 0.8242], ["O", 0.7319, 0.5089, 0.7959], ["O", 0.4092, 0.6496, 0.5915], ["Y", 0.9304, 0.3055, 0.2704], ["O", 0.4071, 0.3229, 0.9301], ["O", 0.944, 0.9554, 0.4992], ["O", 0.0323, 0.9023, 0.9409], ["O", 0.1999, 0.2028, 0.6375], ["O", 0.9692, 0.4934, 0.2864], ["N", 0.1442, 0.3096, 0.3275]]}, "structure_after_r2scan": {"lattice_angstrom": [[10.928, -0.207, 0.048], [-0.207, 11.626, -0.245], [0.048, -0.245, 11.362]], "sites_fractional": [["O", 0.9064, 0.2625, 0.8634], ["Si", 0.2635, 0.3215, 0.2495], ["Y", 0.1645, 0.9047, 0.4983], ["O", 0.04, 0.5132, 0.4956], ["Si", 0.6652, 0.0249, 0.3818], ["O", 0.3645, 0.1215, 0.798], ["O", 0.6978, 0.2609, 0.7324], ["Si", 0.6926, 0.3311, 0.0856], ["O", 0.4709, 0.6806, 0.3905], ["O", 0.7708, 0.1216, 0.4428], ["Y", 0.4279, 0.7264, 0.0135], ["O", 0.2313, 0.6896, 0.4468], ["O", 0.2445, 0.657, 0.7881], ["O", 0.6114, 0.7799, 0.7248], ["Y", 0.9585, 0.1093, 0.972], ["Y", 0.8976, 0.5969, 0.1409], ["O", 0.4614, 0.0771, 0.0677], ["N", 0.5763, 0.1088, 0.2989], ["Y", 0.8768, 0.8333, 0.3375], ["O", 0.5244, 0.6141, 0.1312], ["O", 0.7147, 0.2011, 0.0482], ["Y", 0.6481, 0.0241, 0.0953], ["O", 0.5795, 0.328, 0.1883], ["Y", 0.95, 0.4647, 0.8174], ["O", 0.6104, 0.9682, 0.5057], ["O", 0.4668, 0.4262, 0.7029], ["O", 0.3371, 0.4517, 0.2749], ["O", 0.6535, 0.5013, 0.5309], ["O", 0.8723, 0.8181, 0.7547], ["O", 0.1441, 0.1283, 0.87], ["Y", 0.8428, 0.5445, 0.4426], ["Y", 0.1686, 0.5976, 0.6238], ["Y", 0.077, 0.3349, 0.5517], ["N", 0.7127, 0.9212, 0.284], ["O", 0.6121, 0.8455, 0.9579], ["O", 0.529, 0.3188, 0.4135], ["O", 0.4895, 0.1789, 0.5982], ["Y", 0.1515, 0.5329, 0.3329], ["O", 0.2694, 0.0505, 0.422], ["Y", 0.687, 0.3046, 0.5367], ["Y", 0.4276, 0.4486, 0.0888], ["O", 0.1218, 0.6511, 0.1742], ["O", 0.2785, 0.4175, 0.5118], ["O", 0.2447, 0.3135, 0.1087], ["O", 0.0724, 0.9096, 0.3218], ["Y", 0.5093, 0.2663, 0.7827], ["Si", 0.8933, 0.0886, 0.5231], ["O", 0.915, 0.7911, 0.1377], ["Y", 0.3064, 0.4758, 0.8255], ["Y", 0.3401, 0.2274, 0.4922], ["Si", 0.1671, 0.6228, 0.0359], ["O", 0.8225, 0.3559, 0.4132], ["Y", 0.8461, 0.8195, 0.9538], ["Y", 0.7502, 0.921, 0.6482], ["N", 0.8617, 0.1026, 0.6684], ["Y", 0.4522, 0.4908, 0.4514], ["O", 0.7804, 0.6614, 0.3023], ["O", 0.8148, 0.4022, 0.1266], ["Y", 0.5945, 0.7408, 0.2551], ["Y", 0.4498, 0.0009, 0.6382], ["O", 0.8977, 0.3383, 0.6532], ["N", 0.2937, 0.5529, 0.0103], ["O", 0.4556, 0.8464, 0.1737], ["O", 0.8071, 0.9924, 0.9826], ["Y", 0.1028, 0.8613, 0.1249], ["Si", 0.5557, 0.8669, 0.8291], ["O", 0.597, 0.9898, 0.7701], ["O", 0.0361, 0.575, 0.9747], ["Si", 0.6673, 0.5434, 0.9304], ["O", 0.6298, 0.4172, 0.9913], ["Y", 0.5852, 0.587, 0.6948], ["Si", 0.519, 0.2403, 0.2886], ["Y", 0.3079, 0.1631, 0.0018], ["Si", 0.222, 0.1161, 0.748], ["Si", 0.8428, 0.2329, 0.7361], ["Y", 0.3874, 0.0109, 0.2374], ["O", 0.5353, 0.5923, 0.8916], ["O", 0.2185, 0.9855, 0.6844], ["O", 0.4069, 0.856, 0.8392], ["O", 0.0082, 0.1571, 0.466], ["Si", 0.9418, 0.736, 0.6588], ["O", 0.9639, 0.6112, 0.7078], ["O", 0.9767, 0.1503, 0.1611], ["Y", 0.1112, 0.1069, 0.2939], ["O", 0.8635, 0.7284, 0.5367], ["N", 0.3649, 0.2193, 0.2786], ["O", 0.7589, 0.6308, 0.0044], ["O", 0.2143, 0.029, 0.1405], ["Si", 0.3733, 0.7229, 0.4894], ["O", 0.2169, 0.759, 0.0048], ["O", 0.13, 0.4381, 0.7306], ["O", 0.3647, 0.8562, 0.5276], ["O", 0.0846, 0.7851, 0.6398], ["Y", 0.1958, 0.8325, 0.8228], ["O", 0.7382, 0.5137, 0.8069], ["O", 0.4023, 0.6334, 0.5919], ["Y", 0.9268, 0.3146, 0.2597], ["O", 0.3925, 0.3303, 0.9252], ["O", 0.9033, 0.9496, 0.5029], ["O", 0.0391, 0.9038, 0.9469], ["O", 0.2053, 0.2077, 0.6462], ["O", 0.9654, 0.5012, 0.2809], ["N", 0.1322, 0.3131, 0.329]]}, "run_times": ["r²SCAN and HSE06 on the channel's crystal in our DFT code (8 atoms): 227 s on 16 vCPUs (AMD EPYC).", "melt, quench and vibrations of the glass with PET-MAD, 6 runs (103 atoms): 1,673 to 2,345 s each on 4 vCPUs (AMD EPYC).", "r²SCAN relaxation of the glass in our DFT code, 6 runs (103 atoms): 147 to 451 s each on 16 vCPUs (AMD EPYC, Intel Xeon).", "levels of the glass in our DFT code, once with HSE06 and twice with dielectric-dependent PBE0, 6 runs (103 atoms): 207 to 325 s each on 16 vCPUs (AMD EPYC, Intel Xeon).", "melt and quench of the insulator on the channel with PET-MAD, 10 runs (232 atoms): 556 to 2,090 s each on 16 vCPUs (AMD EPYC, Intel Xeon).", "r²SCAN relaxation of the stack in our DFT code, 10 runs (232 atoms): 200 to 731 s each on 16 vCPUs (AMD EPYC, Intel Xeon)."]}